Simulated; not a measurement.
{"formula": "La8RhIn2", "space_group": "C2/m", "property": "electric field gradients and quadrupole couplings", "method": {"name": "r²SCAN", "program": "dft", "known_error": "In our tests on 74 crystals, 83 quadrupole couplings of various elements lay typically 10% from the measured ones, and within 25% four times in five, though small ones can be far off."}, "notes": ["The gradients are for atoms at rest. Vzz is the tensor's principal value of largest size. A coupling is the size of eQVzz/h, for the isotope's tabulated quadrupole moment Q (Stone, IAEA, INDC(NDS)-0833, 2021). A site's number counts its element's sites in the structure's order.", "Spin–orbit coupling is left out, which can move the gradients at and beside In. In our tests it moved some heavy elements' by next to nothing, and Bi's in Bi₂Se₃ by over half."], "caution": "Some of these results are doubtful; see the notes after them.", "values": {"sites": {"La1": {"Vzz_1e21_V_per_m2": 4.54, "asymmetry": 0.84, "isotope": "139La", "quadrupole_coupling_size_MHz": 22.6, "highest_NQR_line_MHz": 4.48}, "La2": {"Vzz_1e21_V_per_m2": 8.74, "asymmetry": 0.35, "isotope": "139La", "quadrupole_coupling_size_MHz": 43.5, "highest_NQR_line_MHz": 9.22}, "La3": {"Vzz_1e21_V_per_m2": 6.73, "asymmetry": 0.84, "isotope": "139La", "quadrupole_coupling_size_MHz": 33.5, "highest_NQR_line_MHz": 6.65}, "La4": {"Vzz_1e21_V_per_m2": -8.64, "asymmetry": 0.44, "isotope": "139La", "quadrupole_coupling_size_MHz": 43.0, "highest_NQR_line_MHz": 9.04}, "Rh": {"Vzz_1e21_V_per_m2": 14.7, "asymmetry": 0.57}, "In": {"Vzz_1e21_V_per_m2": -5.53, "asymmetry": 0.97, "isotope": "115In", "quadrupole_coupling_size_MHz": 103, "highest_NQR_line_MHz": 15.8}}}, "structure": {"cell": {"a": 18.748, "b": 5.663, "c": 7.013, "beta": 110.61}, "sites": [["La", "4i", 0.0922, 0, 0.4006], ["La", "4i", 0.1474, 0, 0.9215], ["La", "4i", 0.2884, 0, 0.7591], ["La", "4i", 0.4969, 0, 0.2194], ["Rh", "2a", 0, 0, 0], ["In", "4i", 0.3242, 0, 0.3148]], "relaxed_in": "r²SCAN", "starting_structure": "a calculated one from the Alexandria database"}, "ground_state": {"method": "r²SCAN", "program": "dft", "energy_above_hull_meV_per_atom": 26, "magnetic_order": "none"}, "notes_on_the_results": {"notes": ["By Löwdin's projections, In's p orbital along the axis of Vzz holds 0.80 electrons, and the two across it 0.80 each on average. These counts move charge from anions to cations, so they compare only between sites with like neighbours, and to about 0.03 electron. In our tests an imbalance of under 0.2 electron followed the gradient poorly.", "At La1, La2, La3, La4 and Rh, a coarser mesh of k-points may change the gradient by up to a quarter, or by 0.04 × 10²¹ V/m² where it is small.", "Where the asymmetry is near 1, Vzz's sign and axis say little."]}, "run_times": {"this_property": ["r²SCAN single point with electric field gradients, 2 runs (11 atoms): 16 s (240 k-points) and 24 s (576 k-points) on 16 vCPUs (AMD EPYC).", "r²SCAN single point (11 atoms, 240 k-points): 18 s on 16 vCPUs (AMD EPYC).", "Together these used 15 vCPU-minutes."]}}